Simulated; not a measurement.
{"formula": "CsTlSn2F6", "space_group": "Amm2", "property": "band gap", "method": {"name": "HSE06, without phonons or spin–orbit coupling, but for the values that name the coupling", "program": "dft", "known_error": "In our tests on ten halides of Tl or Pb, HSE06 without spin–orbit coupling missed the measured gap by 0.3 eV on average, either way."}, "notes": ["The change that spin–orbit coupling makes to the gap is from HSE06 made self-consistent with it.", "In our tests on five halides of Tl or Pb, HSE06's gap with the coupling was 0.4 to 1.0 eV narrower than the measured one.", "Coordinates of k are in the reciprocal axes of the conventional cell."], "caution": "The crystal's structure or ground state is in some doubt; see the notes after the results.", "structure": {"cell": {"a": 4.386, "b": 8.401, "c": 11.006}, "sites": [["Cs", "2a", 0, 0, 0], ["Tl", "2a", 0, 0, 0.4462], ["Sn", "4e", 0.5, 0.2327, 0.7254], ["F", "2b", 0.5, 0, 0.2062], ["F", "2b", 0.5, 0, 0.827], ["F", "4d", 0, 0.2311, 0.2695], ["F", "4e", 0.5, 0.2968, 0.9045]], "relaxed_in": "r²SCAN+rVV10", "starting_structure": "a calculated one, made by putting other elements into a structure from the Materials Project or the Crystallography Open Database and relaxing it with the learned potential PET-OMat"}, "values": {"band_gap_eV": 3.61, "gap_type": "indirect", "valence_top_at": "zone-boundary point k = (0.5, 0, 0)", "conduction_bottom_at": "zone-boundary point k = (0.5, 0, 1)", "least_direct_gap_eV": 3.73, "least_direct_gap_at": "zone-boundary point k = (0.5, 0, 1)", "band_gap_with_spin_orbit_eV": 3.44, "least_direct_gap_with_spin_orbit_eV": 3.57}, "ground_state": {"method": "r²SCAN+rVV10", "program": "dft", "energy_above_hull_meV_per_atom": 30, "band_gap_eV": 3.0, "band_gap_with_spin_orbit_eV": 2.82, "magnetic_order": "none"}, "notes_on_the_results": {"notes": ["The remaining notes are on the crystal's structure and ground state.", "The crystal's relaxation moved far from the starting structure.", "The crystal's strongest bonds, judged by their lengths, formed layers before its relaxation, and now form a three-dimensional network."]}, "run_times": {"this_property": ["HSE06 single point with band energies, 2 runs (10 atoms, bands at 2 k-points): 9 s (16 k-points) and 16 s (54 k-points) on 16 vCPUs (AMD EPYC).", "HSE06+SOC single point with band energies (10 atoms, 16 k-points, bands at 2 k-points): 52 s on 16 vCPUs (AMD EPYC).", "Together these used 21 vCPU-minutes."]}}